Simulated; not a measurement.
{"material": "Cu₃Au(111) on S-ended Ti₂SC(0001) (211 MAX structure)", "family": "metal films on conducting carbides and nitrides", "design": {"metal": "Cu3Au(111)", "substrate": "Ti2SC(0001):S"}, "interface": "Cu₃Au(111) on S-ended Ti₂SC(0001) (211 MAX structure)", "metal_structure": "L1₂", "model": "A clean film on a clean face, at 0 K. It is strained to a common cell with at least six of its atoms to a layer, and never to a smaller one or a multiple of that, even where the two lattices match, so it usually meets the face at many different sites. The work of adhesion is the work to part them, or twice the metal's surface energy if that is less. The contact angle follows from it by the Young–Dupré equation.", "method": "r²SCAN+rVV10 with PAW at 450 eV, in the DFT code. The learned potential PET-MAD searched for the face's reconstruction and the film's placing, and DFT relaxed the lowest that it found, with the ceramic's lower half held and the film's outer layers rigid. There is no dipole correction. Each material's crystal and surface energy, and an insulator's band edges, were calculated once beforehand, and aren't among this design's timed runs.", "check_against_measurements": {"summary": "The work of adhesion was compared with published wetting, mostly read at second hand (Samsonov 1980, Xiao 1996, Nicholas 1998, Frage 2002, and others). Nearly all is of liquid drops, whose works were divided by 0.78, the median ratio of the liquids' measured tensions to the calculated surface energies. Only six pairs on these crystals were scored, too few for a verdict. Changes between Ag, Cu, Co and Ni on TiN were 0.89 J/m² off, against 1.68 for predicting none. The one change of substrate was 2.7 J/m² off, against a single doubtful angle for Co on ZrN, so the least change is supported only for a change of metal. On TiN and TiC, Ag, Cu, Co and Sn came out 0.5 to 1.2 J/m² too high. Pairs that reacted in the laboratory or were disputed were left out, though some are allowed here, such as Co on TiC. The angle was not scored, and the height is unchecked. Those six are all on the rock salt structure. Two that were found later, Cu on Mo₂C and Ag on Ti₂SnC, were missed by 0.1 and 0.2 J/m². The second was calculated to wet fully, so its value is just twice silver's surface energy. The other structures are unchecked, as are films of Sb, Bi and compounds.", "properties": {"work of adhesion": {"bar": "missed, with an error in a change of 1.30 J/m² where at most 0.45 was allowed, on 4 independent changes where 8 were needed", "least_change_taken_as_resolved": "1.5 J/m²"}}}, "warnings": ["This face's ending names its highest atoms, or an ionic crystal's highest cation, which needn't make up its whole outer plane.", "The film is perfectly ordered, and none of its elements is let gather at a face. Its contact angle is only formal."], "work_of_adhesion_J_per_m2": 1.68, "work_to_part_J_per_m2": 1.68, "work_to_part_before_sides_relax_J_per_m2": 1.86, "work_to_part_by_PET_MAD_J_per_m2": 1.0, "given_back_as_sides_relax_J_per_m2": {"film": 0.09, "ceramic": 0.09}, "contact_angle_degrees": 88, "metal_surface_energy_J_per_m2": 1.63, "ceramic_surface_energy_mean_of_both_faces_J_per_m2": 2.76, "first_layer_above_highest_ceramic_atom_angstrom": 2.2, "first_layer_to_nearest_ceramic_atom": {"Au–S": {"least_angstrom": 2.48, "mean_angstrom": 2.66, "film_atoms": 6, "film_atoms_near_the_least": 5, "near_means_within_angstrom": 0.35}, "Au–Ti": {"least_angstrom": 4.05, "mean_angstrom": 4.15, "film_atoms": 6, "film_atoms_near_the_least": 6, "near_means_within_angstrom": 0.35}, "Au–C": {"least_angstrom": 5.13, "mean_angstrom": 5.18, "film_atoms": 6, "film_atoms_near_the_least": 6, "near_means_within_angstrom": 0.35}, "Cu–S": {"least_angstrom": 2.28, "mean_angstrom": 2.44, "film_atoms": 18, "film_atoms_near_the_least": 15, "near_means_within_angstrom": 0.35}, "Cu–Ti": {"least_angstrom": 3.71, "mean_angstrom": 3.94, "film_atoms": 18, "film_atoms_near_the_least": 14, "near_means_within_angstrom": 0.35}, "Cu–C": {"least_angstrom": 5.01, "mean_angstrom": 5.13, "film_atoms": 18, "film_atoms_near_the_least": 18, "near_means_within_angstrom": 0.35}}, "in_the_top_angstrom_of_a_cell_of_the_bare_face": "1 S", "area_angstrom2": 141.5, "film_principal_strains": [0.0532, -0.0638], "angle_as_laid_between_film_shortest_in_plane_bond_and_face_shortest_repeat_degrees": 27.0, "k_mesh": [5, 1, 1], "crystals": ["Ti₂SC is indexed in P63/mmc, with a = 3.195 Å, c = 11.201 Å, as DFT relaxed it. It started from the Crystallography Open Database's entry 9008971, which PET-MAD relaxed first.", "Cu₃Au is indexed in Pm-3m, with a = 3.716 Å, as DFT relaxed it. It started from the Crystallography Open Database's entry 9013496, which PET-MAD relaxed first."], "structure_relaxed_by_PET_MAD": {"cell_angstrom": [[4.793, -2.767, 0.0], [12.782, 22.139, 0.0], [0.0, 0.0, 29.182]], "elements": ["S", "S", "S", "S", "S", "S", "S", "S", "S", "S", "S", "S", "S", "S", "S", "S", "Ti", "Ti", "Ti", "Ti", "Ti", "Ti", "Ti", "Ti", "Ti", "Ti", "Ti", "Ti", "Ti", "Ti", "Ti", "Ti", "C", "C", "C", "C", "C", "C", "C", "C", "C", "C", "C", "C", "C", "C", "C", "C", "Ti", "Ti", "Ti", "Ti", "Ti", "Ti", "Ti", "Ti", "Ti", "Ti", "Ti", "Ti", "Ti", "Ti", "Ti", "Ti", "S", "S", "S", "S", "S", "S", "S", "S", "S", "S", "S", "S", "S", "S", "S", "S", "Ti", "Ti", "Ti", "Ti", "Ti", "Ti", "Ti", "Ti", "Ti", "Ti", "Ti", "Ti", "Ti", "Ti", "Ti", "Ti", "C", "C", "C", "C", "C", "C", "C", "C", "C", "C", "C", "C", "C", "C", "C", "C", "Ti", "Ti", "Ti", "Ti", "Ti", "Ti", "Ti", "Ti", "Ti", "Ti", "Ti", "Ti", "Ti", "Ti", "Ti", "Ti", "Cu", "Cu", "Cu", "Cu", "Cu", "Cu", "Cu", "Cu", "Cu", "Cu", "Cu", "Cu", "Cu", "Cu", "Cu", "Cu", "Cu", "Cu", "Au", "Au", "Au", "Au", "Au", "Au", "Cu", "Cu", "Cu", "Cu", "Cu", "Cu", "Cu", "Cu", "Cu", "Cu", "Cu", "Cu", "Cu", "Cu", "Cu", "Cu", "Cu", "Cu", "Au", "Au", "Au", "Au", "Au", "Au", "Cu", "Cu", "Cu", "Cu", "Cu", "Cu", "Cu", "Cu", "Cu", "Cu", "Cu", "Cu", "Cu", "Cu", "Cu", "Cu", "Cu", "Cu", "Au", "Au", "Au", "Au", "Au", "Au", "Cu", "Cu", "Cu", "Cu", "Cu", "Cu", "Cu", "Cu", "Cu", "Cu", "Cu", "Cu", "Cu", "Cu", "Cu", "Cu", "Cu", "Cu", "Au", "Au", "Au", "Au", "Au", "Au"], "positions_angstrom": [[14.371, 15.704, 14.937], [12.768, 18.449, 14.938], [12.76, 12.919, 14.941], [11.201, 15.678, 14.96], [11.206, 10.141, 14.981], [9.583, 12.925, 14.932], [9.582, 7.375, 14.908], [7.974, 10.15, 14.94], [7.99, 4.606, 14.96], [6.404, 7.376, 14.974], [6.39, 1.848, 14.948], [4.793, 4.61, 14.901], [4.798, -0.925, 14.92], [3.216, 1.823, 14.984], [15.995, 18.433, 14.964], [1.591, -0.909, 14.938], [12.783, 14.761, 13.378], [11.177, 17.525, 13.384], [11.18, 11.989, 13.38], [9.587, 14.772, 13.39], [9.592, 9.234, 13.394], [7.991, 11.992, 13.381], [7.988, 6.45, 13.38], [6.393, 9.22, 13.375], [6.398, 3.687, 13.373], [4.8, 6.462, 13.385], [4.801, 0.92, 13.38], [3.195, 3.678, 13.39], [15.976, 20.286, 13.391], [1.608, 0.923, 13.378], [14.382, 17.536, 13.378], [12.786, 20.292, 13.378], [15.978, 16.604, 12.168], [14.384, 19.372, 12.172], [14.381, 13.838, 12.174], [12.782, 16.607, 12.168], [12.784, 11.073, 12.171], [11.184, 13.838, 12.171], [11.188, 8.303, 12.171], [9.588, 11.069, 12.174], [9.588, 5.533, 12.168], [7.995, 8.302, 12.171], [7.996, 2.763, 12.171], [6.395, 5.535, 12.167], [6.397, -0.001, 12.17], [4.797, 2.764, 12.168], [17.58, 19.371, 12.169], [3.202, -0.004, 12.17], [14.38, 15.685, 11.064], [12.781, 18.45, 11.065], [12.783, 12.916, 11.066], [11.184, 15.684, 11.067], [11.185, 10.148, 11.069], [9.587, 12.92, 11.067], [9.589, 7.384, 11.067], [7.993, 10.148, 11.067], [7.993, 4.612, 11.066], [6.394, 7.38, 11.066], [6.396, 1.844, 11.066], [4.794, 4.612, 11.066], [4.794, -0.924, 11.067], [3.2, 1.846, 11.067], [15.98, 18.452, 11.066], [1.602, -0.922, 11.066], [12.782, 14.759, 9.363], [11.184, 17.526, 9.363], [11.184, 11.992, 9.363], [9.586, 14.759, 9.363], [9.586, 9.224, 9.363], [7.989, 11.992, 9.363], [7.989, 6.457, 9.363], [6.391, 9.224, 9.363], [6.391, 3.69, 9.363], [4.793, 6.457, 9.363], [4.793, 0.922, 9.363], [3.196, 3.69, 9.363], [3.196, -1.845, 9.363], [1.598, 0.922, 9.363], [14.38, 17.526, 9.363], [12.782, 20.294, 9.363], [14.38, 15.682, 7.686], [12.782, 18.449, 7.686], [12.782, 12.914, 7.686], [11.184, 15.682, 7.686], [11.184, 10.147, 7.686], [9.586, 12.914, 7.686], [9.586, 7.38, 7.686], [7.989, 10.147, 7.686], [7.989, 4.612, 7.686], [6.391, 7.38, 7.686], [6.391, 1.845, 7.686], [4.793, 4.612, 7.686], [4.793, -0.922, 7.686], [3.196, 1.845, 7.686], [15.977, 18.449, 7.686], [1.598, -0.922, 7.686], [15.977, 16.604, 6.503], [14.38, 19.372, 6.503], [14.38, 13.837, 6.503], [12.782, 16.604, 6.503], [12.782, 11.07, 6.503], [11.184, 13.837, 6.503], [11.184, 8.302, 6.503], [9.586, 11.07, 6.503], [9.586, 5.535, 6.503], [7.989, 8.302, 6.503], [7.989, 2.768, 6.503], [6.391, 5.535, 6.503], [6.391, 0.0, 6.503], [4.793, 2.768, 6.503], [4.793, -2.767, 6.503], [3.195, 0.0, 6.503], [12.781, 14.76, 5.5], [11.184, 17.527, 5.5], [11.184, 11.992, 5.5], [9.586, 14.76, 5.5], [9.586, 9.225, 5.5], [7.988, 11.992, 5.5], [7.988, 6.458, 5.5], [6.39, 9.225, 5.5], [6.39, 3.69, 5.5], [4.793, 6.458, 5.5], [4.793, 0.923, 5.5], [3.195, 3.69, 5.5], [3.195, -1.844, 5.5], [1.597, 0.923, 5.5], [14.379, 17.527, 5.5], [12.781, 20.294, 5.5], [21.104, 17.521, 17.184], [29.404, 37.365, 17.168], [25.44, 24.738, 17.18], [20.856, 22.5, 17.176], [29.724, 32.216, 17.182], [25.209, 29.829, 17.186], [21.075, 20.046, 17.2], [29.283, 39.893, 17.196], [25.329, 27.282, 17.272], [20.836, 25.031, 17.263], [29.533, 34.746, 17.212], [25.02, 32.373, 17.236], [18.9, 18.792, 17.199], [31.901, 35.828, 17.178], [23.172, 26.211, 17.183], [23.467, 21.124, 17.2], [27.343, 33.531, 17.153], [27.642, 28.502, 17.159], [18.586, 21.34, 17.317], [31.683, 38.389, 17.344], [22.89, 28.753, 17.302], [23.124, 23.663, 17.301], [27.2, 36.083, 17.335], [27.457, 31.039, 17.329], [19.625, 20.166, 19.365], [32.668, 37.212, 19.391], [23.865, 27.564, 19.371], [24.144, 22.489, 19.365], [28.131, 34.902, 19.395], [28.39, 29.846, 19.388], [19.45, 22.694, 19.376], [19.707, 17.621, 19.394], [23.728, 30.087, 19.373], [23.991, 25.011, 19.367], [27.969, 37.456, 19.392], [28.249, 32.389, 19.391], [21.934, 18.809, 19.401], [30.181, 38.647, 19.388], [26.227, 26.163, 19.408], [21.689, 23.866, 19.41], [30.463, 33.564, 19.376], [25.95, 31.243, 19.392], [21.89, 21.344, 19.352], [17.348, 19.046, 19.341], [26.134, 28.706, 19.365], [21.623, 26.406, 19.368], [30.38, 36.107, 19.337], [25.853, 33.786, 19.35], [22.76, 20.138, 21.537], [31.015, 39.971, 21.537], [27.021, 27.518, 21.537], [22.494, 25.212, 21.537], [31.282, 34.898, 21.537], [26.755, 32.592, 21.537], [18.1, 20.369, 21.537], [31.148, 37.434, 21.537], [22.361, 27.749, 21.537], [22.627, 22.675, 21.537], [26.622, 35.128, 21.537], [26.888, 30.055, 21.537], [20.364, 21.522, 21.537], [33.412, 38.587, 21.537], [24.624, 28.902, 21.537], [24.891, 23.828, 21.537], [28.885, 36.281, 21.537], [29.151, 31.208, 21.537], [20.497, 18.986, 21.537], [28.752, 38.818, 21.537], [24.758, 26.365, 21.537], [20.231, 24.059, 21.537], [29.018, 33.744, 21.537], [24.491, 31.438, 21.537], [21.34, 17.679, 23.682], [29.595, 37.511, 23.682], [25.601, 25.058, 23.682], [21.074, 22.752, 23.682], [29.861, 32.438, 23.682], [25.334, 30.132, 23.682], [21.207, 20.215, 23.682], [29.462, 40.048, 23.682], [25.468, 27.595, 23.682], [20.941, 25.289, 23.682], [29.728, 34.974, 23.682], [25.201, 32.668, 23.682], [18.944, 19.062, 23.682], [31.992, 36.128, 23.682], [23.204, 26.442, 23.682], [23.47, 21.368, 23.682], [27.465, 33.821, 23.682], [27.731, 28.748, 23.682], [18.81, 21.599, 23.682], [31.858, 38.664, 23.682], [23.071, 28.979, 23.682], [23.337, 23.905, 23.682], [27.332, 36.358, 23.682], [27.598, 31.285, 23.682]]}, "structure_relaxed_by_DFT": {"cell_angstrom": [[4.793, -2.767, 0.0], [12.782, 22.139, 0.0], [0.0, 0.0, 29.182]], "elements": ["S", "S", "S", "S", "S", "S", "S", "S", "S", "S", "S", "S", "S", "S", "S", "S", "Ti", "Ti", "Ti", "Ti", "Ti", "Ti", "Ti", "Ti", "Ti", "Ti", "Ti", "Ti", "Ti", "Ti", "Ti", "Ti", "C", "C", "C", "C", "C", "C", "C", "C", "C", "C", "C", "C", "C", "C", "C", "C", "Ti", "Ti", "Ti", "Ti", "Ti", "Ti", "Ti", "Ti", "Ti", "Ti", "Ti", "Ti", "Ti", "Ti", "Ti", "Ti", "S", "S", "S", "S", "S", "S", "S", "S", "S", "S", "S", "S", "S", "S", "S", "S", "Ti", "Ti", "Ti", "Ti", "Ti", "Ti", "Ti", "Ti", "Ti", "Ti", "Ti", "Ti", "Ti", "Ti", "Ti", "Ti", "C", "C", "C", "C", "C", "C", "C", "C", "C", "C", "C", "C", "C", "C", "C", "C", "Ti", "Ti", "Ti", "Ti", "Ti", "Ti", "Ti", "Ti", "Ti", "Ti", "Ti", "Ti", "Ti", "Ti", "Ti", "Ti", "Cu", "Cu", "Cu", "Cu", "Cu", "Cu", "Cu", "Cu", "Cu", "Cu", "Cu", "Cu", "Cu", "Cu", "Cu", "Cu", "Cu", "Cu", "Au", "Au", "Au", "Au", "Au", "Au", "Cu", "Cu", "Cu", "Cu", "Cu", "Cu", "Cu", "Cu", "Cu", "Cu", "Cu", "Cu", "Cu", "Cu", "Cu", "Cu", "Cu", "Cu", "Au", "Au", "Au", "Au", "Au", "Au", "Cu", "Cu", "Cu", "Cu", "Cu", "Cu", "Cu", "Cu", "Cu", "Cu", "Cu", "Cu", "Cu", "Cu", "Cu", "Cu", "Cu", "Cu", "Au", "Au", "Au", "Au", "Au", "Au", "Cu", "Cu", "Cu", "Cu", "Cu", "Cu", "Cu", "Cu", "Cu", "Cu", "Cu", "Cu", "Cu", "Cu", "Cu", "Cu", "Cu", "Cu", "Au", "Au", "Au", "Au", "Au", "Au"], "positions_angstrom": [[14.377, 15.7, 14.906], [12.779, 18.45, 14.914], [12.763, 12.915, 14.905], [11.214, 15.668, 14.929], [11.217, 10.127, 14.96], [9.59, 12.911, 14.909], [9.598, 7.353, 14.871], [7.978, 10.14, 14.904], [7.999, 4.595, 14.925], [6.42, 7.366, 14.946], [6.403, 1.842, 14.912], [4.819, 4.594, 14.862], [4.814, -0.93, 14.89], [3.225, 1.816, 14.954], [16.007, 18.428, 14.928], [1.599, -0.91, 14.902], [12.787, 14.756, 13.345], [11.188, 17.524, 13.355], [11.19, 11.986, 13.351], [9.592, 14.759, 13.36], [9.6, 9.222, 13.365], [7.995, 11.983, 13.348], [7.996, 6.437, 13.346], [6.403, 9.212, 13.342], [6.409, 3.677, 13.34], [4.812, 6.455, 13.355], [4.81, 0.917, 13.348], [3.205, 3.67, 13.358], [15.984, 20.284, 13.362], [1.612, 0.915, 13.344], [14.385, 17.524, 13.348], [12.79, 20.288, 13.345], [15.98, 16.6, 12.168], [14.387, 19.367, 12.171], [14.385, 13.833, 12.174], [12.785, 16.603, 12.168], [12.786, 11.066, 12.174], [11.186, 13.832, 12.17], [11.19, 8.296, 12.169], [9.592, 11.063, 12.174], [9.594, 5.526, 12.165], [8.0, 8.294, 12.171], [8.003, 2.756, 12.17], [6.4, 5.527, 12.164], [6.401, -0.008, 12.168], [4.802, 2.758, 12.165], [17.582, 19.367, 12.167], [3.206, -0.008, 12.17], [14.382, 15.68, 11.068], [12.784, 18.445, 11.068], [12.785, 12.91, 11.07], [11.186, 15.679, 11.072], [11.188, 10.144, 11.074], [9.589, 12.913, 11.071], [9.592, 7.377, 11.069], [7.995, 10.141, 11.07], [7.997, 4.603, 11.066], [6.399, 7.375, 11.068], [6.4, 1.839, 11.068], [4.8, 4.605, 11.068], [4.798, -0.929, 11.069], [3.203, 1.838, 11.069], [15.982, 18.446, 11.07], [1.604, -0.926, 11.068], [12.782, 14.759, 9.363], [11.184, 17.526, 9.363], [11.184, 11.992, 9.363], [9.586, 14.759, 9.363], [9.586, 9.224, 9.363], [7.989, 11.992, 9.363], [7.989, 6.457, 9.363], [6.391, 9.224, 9.363], [6.391, 3.69, 9.363], [4.793, 6.457, 9.363], [4.793, 0.922, 9.363], [3.196, 3.69, 9.363], [3.196, -1.845, 9.363], [1.598, 0.922, 9.363], [14.38, 17.526, 9.363], [12.782, 20.294, 9.363], [14.38, 15.682, 7.686], [12.782, 18.449, 7.686], [12.782, 12.914, 7.686], [11.184, 15.682, 7.686], [11.184, 10.147, 7.686], [9.586, 12.914, 7.686], [9.586, 7.38, 7.686], [7.989, 10.147, 7.686], [7.989, 4.612, 7.686], [6.391, 7.38, 7.686], [6.391, 1.845, 7.686], [4.793, 4.612, 7.686], [4.793, -0.922, 7.686], [3.196, 1.845, 7.686], [15.977, 18.449, 7.686], [1.598, -0.922, 7.686], [15.977, 16.604, 6.503], [14.38, 19.372, 6.503], [14.38, 13.837, 6.503], [12.782, 16.604, 6.503], [12.782, 11.07, 6.503], [11.184, 13.837, 6.503], [11.184, 8.302, 6.503], [9.586, 11.07, 6.503], [9.586, 5.535, 6.503], [7.989, 8.302, 6.503], [7.989, 2.768, 6.503], [6.391, 5.535, 6.503], [6.391, 0.0, 6.503], [4.793, 2.768, 6.503], [4.793, -2.767, 6.503], [3.195, 0.0, 6.503], [12.781, 14.76, 5.5], [11.184, 17.527, 5.5], [11.184, 11.992, 5.5], [9.586, 14.76, 5.5], [9.586, 9.225, 5.5], [7.988, 11.992, 5.5], [7.988, 6.458, 5.5], [6.39, 9.225, 5.5], [6.39, 3.69, 5.5], [4.793, 6.458, 5.5], [4.793, 0.923, 5.5], [3.195, 3.69, 5.5], [3.195, -1.844, 5.5], [1.597, 0.923, 5.5], [14.379, 17.527, 5.5], [12.781, 20.294, 5.5], [21.079, 17.524, 17.112], [29.39, 37.371, 17.078], [25.408, 24.762, 17.105], [20.822, 22.516, 17.076], [29.707, 32.241, 17.118], [25.186, 29.858, 17.126], [21.038, 20.06, 17.127], [29.263, 39.906, 17.12], [25.283, 27.313, 17.216], [20.782, 25.052, 17.226], [29.509, 34.768, 17.136], [24.985, 32.404, 17.163], [18.883, 18.792, 17.142], [31.893, 35.829, 17.109], [23.134, 26.241, 17.096], [23.433, 21.14, 17.135], [27.325, 33.552, 17.038], [27.613, 28.539, 17.046], [18.555, 21.348, 17.251], [31.664, 38.388, 17.287], [22.853, 28.791, 17.235], [23.079, 23.691, 17.233], [27.186, 36.092, 17.3], [27.433, 31.069, 17.271], [19.615, 20.177, 19.298], [32.666, 37.221, 19.322], [23.854, 27.596, 19.31], [24.125, 22.515, 19.308], [28.133, 34.918, 19.339], [28.388, 29.875, 19.325], [19.442, 22.714, 19.292], [19.696, 17.632, 19.326], [23.722, 30.121, 19.282], [23.984, 25.043, 19.274], [27.964, 37.476, 19.325], [28.243, 32.417, 19.308], [21.916, 18.833, 19.329], [30.166, 38.671, 19.315], [26.217, 26.184, 19.343], [21.678, 23.886, 19.349], [30.45, 33.587, 19.317], [25.939, 31.263, 19.326], [21.871, 21.366, 19.252], [17.334, 19.068, 19.249], [26.134, 28.724, 19.269], [21.614, 26.427, 19.275], [30.371, 36.13, 19.236], [25.854, 33.805, 19.247], [22.749, 20.136, 21.445], [31.004, 39.969, 21.445], [27.009, 27.516, 21.445], [22.482, 25.21, 21.445], [31.27, 34.895, 21.445], [26.743, 32.589, 21.445], [18.089, 20.367, 21.445], [31.137, 37.432, 21.445], [22.349, 27.746, 21.445], [22.616, 22.673, 21.445], [26.61, 35.126, 21.445], [26.876, 30.053, 21.445], [20.352, 21.52, 21.445], [33.4, 38.585, 21.445], [24.613, 28.9, 21.445], [24.879, 23.826, 21.445], [28.873, 36.279, 21.445], [29.14, 31.206, 21.445], [20.485, 18.983, 21.445], [28.74, 38.816, 21.445], [24.746, 26.363, 21.445], [20.219, 24.057, 21.445], [29.006, 33.742, 21.445], [24.48, 31.436, 21.445], [21.328, 17.676, 23.59], [29.583, 37.509, 23.59], [25.589, 25.056, 23.59], [21.062, 22.75, 23.59], [29.85, 32.436, 23.59], [25.323, 30.13, 23.59], [21.195, 20.213, 23.59], [29.45, 40.046, 23.59], [25.456, 27.593, 23.59], [20.929, 25.287, 23.59], [29.717, 34.972, 23.59], [25.19, 32.666, 23.59], [18.932, 19.06, 23.59], [31.98, 36.125, 23.59], [23.192, 26.44, 23.59], [23.459, 21.366, 23.59], [27.453, 33.819, 23.59], [27.719, 28.746, 23.59], [18.799, 21.597, 23.59], [31.847, 38.662, 23.59], [23.059, 28.976, 23.59], [23.326, 23.903, 23.59], [27.32, 36.356, 23.59], [27.586, 31.282, 23.59]]}, "run_times": ["search of a film's placings with PET-MAD (224 atoms): 166 s on 16 vCPUs (AMD EPYC).", "r²SCAN+rVV10 relaxation of a slab (224 atoms): 368 s on 60 vCPUs (AMD EPYC).", "r²SCAN+rVV10 relaxation of a slab, 4 runs (96 to 128 atoms): 131 to 287 s each on 16 vCPUs (AMD EPYC, Intel Xeon)."]}